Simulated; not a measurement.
{"formula": "Cs2TcBr2Cl4", "space_group": "C2/m", "property": "altermagnetism and spin splitting", "method": {"name": "r²SCAN+rVV10", "program": "dft", "known_error": "Its classing of a given order agreed with a second analysis for all 137 antiferromagnets in our tests, so it is as sure as the calculated order and structure."}, "notes": ["The remaining notes are on the crystal's structure and ground state.", "Without a U, the gap in r²SCAN+rVV10 of a compound with moments on an open d shell can be several times too narrow.", "r²SCAN+rVV10 can choose the wrong magnetic order, or give one to a crystal that really has none."], "caution": "The crystal's structure or ground state is in some doubt; see the notes after the results.", "structure": {"cell": {"a": 12.462, "b": 7.254, "c": 6.028, "beta": 88.87}, "sites": [["Cs", "4i", 0.3394, 0, 0.7384], ["Tc", "2a", 0, 0, 0], ["Br", "4i", 0.1639, 0, 0.2377], ["Cl", "8j", 0.0799, 0.2333, 0.7772]], "relaxed_in": "r²SCAN+rVV10", "starting_structure": "a calculated one from the Alexandria database"}, "values": {"is_altermagnet": false, "largest_spin_moment_within_a_sphere_μB": 2.06}, "ground_state": {"method": "r²SCAN+rVV10", "program": "dft", "energy_above_hull_meV_per_atom": 30, "magnetic_order": "antiferromagnetic"}, "notes_on_the_results": {"notes": ["In the calculated order, spins are opposed in all of the Tc–Tc pairs at 6.03 Å and in all at 7.21 Å. The real crystal's pattern can be another.", "It isn't an altermagnet, since a translation takes one spin's atoms to the other's, which makes the two spins' bands the same at every k-point. None of the orders that were searched is one.", "The remaining notes are on the crystal's structure and ground state.", "The crystal's relaxation moved far from the starting structure.", "Started from a learned potential's guess instead, DFT relaxes the crystal into another form, with space group I4/mmm and 30.51 Å³ per atom, which is 29 meV per atom lower, and which the energy above the hull doesn't count."]}}